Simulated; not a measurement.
{"material": "Mo(110) on V-ended V₃Si(111) (A15 structure)", "family": "metal films on silicides and a germanide", "design": {"metal": "Mo(110)", "substrate": "V3Si(111):V"}, "interface": "Mo(110) on V-ended V₃Si(111) (A15 structure)", "metal_structure": "bcc", "model": "A clean film on a clean face, at 0 K. It is strained to a common cell with at least six of its atoms to a layer, and never to a smaller one or a multiple of that, even where the two lattices match, so it usually meets the face at many different sites. The work of adhesion is the work to part them, or twice the metal's surface energy if that is less. The contact angle follows from it by the Young–Dupré equation.", "method": "r²SCAN+rVV10 with PAW at 450 eV, in the DFT code. The learned potential PET-MAD searched for the face's reconstruction and the film's placing, and DFT relaxed the lowest that it found, with the ceramic's lower half held and the film's outer layers rigid. There is no dipole correction. Each material's crystal and surface energy, and an insulator's band edges, were calculated once beforehand, and aren't among this design's timed runs.", "check_against_measurements": {"summary": "No measurement of wetting was found for these crystals, so the values are unchecked. On insulating oxides and halides, the same method's changes were 0.73 J/m² off, against 0.84 for predicting none.", "properties": {}}, "warnings": ["This face's ending names its highest atoms, or an ionic crystal's highest cation, which needn't make up its whole outer plane."], "work_of_adhesion_J_per_m2": 4.66, "work_to_part_J_per_m2": 4.66, "work_to_part_before_sides_relax_J_per_m2": 5.37, "work_to_part_by_PET_MAD_J_per_m2": 4.36, "given_back_as_sides_relax_J_per_m2": {"film": 0.21, "ceramic": 0.49}, "contact_angle_degrees": 67, "metal_surface_energy_J_per_m2": 3.37, "ceramic_surface_energy_mean_of_both_faces_J_per_m2": 2.97, "first_layer_above_highest_ceramic_atom_angstrom": 1.88, "first_layer_to_nearest_ceramic_atom": {"Mo–V": {"least_angstrom": 2.32, "mean_angstrom": 2.54, "film_atoms": 11, "film_atoms_near_the_least": 7, "near_means_within_angstrom": 0.35}, "Mo–Si": {"least_angstrom": 2.7, "mean_angstrom": 3.52, "film_atoms": 11, "film_atoms_near_the_least": 3, "near_means_within_angstrom": 0.35}}, "in_the_top_angstrom_of_a_cell_of_the_bare_face": "3 V and 1 Si", "area_angstrom2": 75.5, "film_principal_strains": [0.0234, -0.0402], "angle_as_laid_between_film_shortest_in_plane_bond_and_face_shortest_repeat_degrees": 10.9, "k_mesh": [4, 2, 1], "crystals": ["V₃Si is indexed in Pm-3n, with a = 4.668 Å, as DFT relaxed it. It started from the Crystallography Open Database's entry 2300555, which PET-MAD relaxed first."], "structure_relaxed_by_PET_MAD": {"cell_angstrom": [[6.602, 0.0, 0.0], [0.0, 11.435, 0.0], [0.0, 0.0, 29.442]], "elements": ["V", "V", "V", "V", "V", "V", "Si", "Si", "V", "V", "V", "V", "V", "V", "Si", "Si", "V", "V", "V", "V", "V", "V", "Si", "Si", "V", "V", "V", "V", "V", "V", "Si", "Si", "V", "V", "V", "V", "V", "V", "Si", "Si", "V", "V", "V", "V", "V", "V", "Si", "Si", "V", "V", "V", "V", "V", "V", "Si", "Si", "V", "V", "V", "V", "V", "V", "Si", "Si", "Mo", "Mo", "Mo", "Mo", "Mo", "Mo", "Mo", "Mo", "Mo", "Mo", "Mo", "Mo", "Mo", "Mo", "Mo", "Mo", "Mo", "Mo", "Mo", "Mo", "Mo", "Mo", "Mo", "Mo", "Mo", "Mo", "Mo", "Mo", "Mo", "Mo", "Mo", "Mo", "Mo", "Mo", "Mo", "Mo", "Mo", "Mo", "Mo", "Mo", "Mo", "Mo", "Mo", "Mo"], "positions_angstrom": [[3.774, 8.215, 15.253], [0.631, 2.108, 15.224], [1.777, 10.093, 15.276], [5.064, 3.748, 15.248], [4.211, 11.134, 15.174], [0.93, 4.78, 15.316], [-0.088, 11.414, 14.432], [3.31, 5.627, 14.957], [5.724, 9.066, 14.363], [2.535, 3.205, 14.193], [1.501, 7.576, 14.613], [4.95, 1.954, 13.91], [5.815, 6.213, 14.452], [2.534, 0.52, 13.951], [3.284, 9.578, 13.287], [0.039, 3.781, 13.28], [0.785, 9.93, 12.703], [4.09, 4.302, 12.793], [4.898, 0.032, 12.583], [1.697, 5.77, 12.877], [4.147, 7.093, 12.877], [0.864, 1.408, 12.634], [-0.004, 7.584, 12.224], [3.286, 1.949, 11.987], [2.45, 10.959, 11.34], [5.782, 5.28, 11.412], [4.986, 9.466, 11.389], [1.672, 3.855, 11.382], [2.446, 8.072, 11.428], [5.772, 2.382, 11.334], [0.001, -0.017, 10.67], [3.302, 5.73, 10.747], [0.825, 6.194, 10.025], [4.126, 0.476, 10.025], [4.952, 7.624, 10.025], [1.65, 1.906, 10.025], [0.825, 9.053, 10.025], [4.126, 3.335, 10.025], [3.301, 9.53, 9.377], [6.602, 3.812, 9.377], [2.454, 7.191, 8.697], [5.755, 1.474, 8.697], [1.7, 11.433, 8.696], [5.001, 5.715, 8.696], [5.75, 9.965, 8.696], [2.449, 4.247, 8.696], [0.0, 7.624, 8.047], [3.301, 1.906, 8.047], [4.208, 8.101, 7.311], [0.906, 2.384, 7.311], [1.611, 9.459, 7.311], [4.912, 3.741, 7.311], [4.085, 11.029, 7.31], [0.783, 5.311, 7.31], [6.602, 0.0, 6.842], [3.301, 5.718, 6.842], [5.887, 9.152, 6.089], [2.586, 3.434, 6.089], [1.68, 7.479, 6.089], [4.981, 1.762, 6.089], [5.636, 6.241, 6.088], [2.335, 0.524, 6.088], [3.3, 9.529, 5.5], [6.601, 3.812, 5.5], [5.896, 8.015, 17.083], [8.255, 8.995, 17.309], [6.454, 11.16, 17.081], [10.672, 10.007, 17.281], [8.848, 12.161, 17.121], [7.027, 14.386, 17.39], [11.24, 13.25, 17.055], [9.447, 15.318, 17.099], [7.651, 17.485, 17.283], [11.857, 16.435, 17.275], [10.084, 6.95, 17.276], [5.556, 6.487, 19.476], [7.948, 7.524, 19.464], [6.17, 9.605, 19.453], [10.392, 8.566, 19.473], [8.546, 10.668, 19.455], [6.747, 12.693, 19.447], [10.962, 11.691, 19.406], [9.173, 13.736, 19.426], [7.358, 15.832, 19.509], [11.511, 14.782, 19.467], [9.754, 16.861, 19.469], [5.854, 8.037, 21.719], [8.255, 9.077, 21.719], [6.454, 11.156, 21.719], [10.655, 10.116, 21.719], [8.855, 12.196, 21.719], [7.054, 14.275, 21.719], [11.256, 13.235, 21.719], [9.455, 15.314, 21.719], [7.654, 17.394, 21.719], [11.856, 16.354, 21.719], [10.055, 6.998, 21.719], [5.554, 6.478, 23.942], [7.954, 7.518, 23.942], [6.154, 9.597, 23.942], [10.355, 8.557, 23.942], [8.555, 10.636, 23.942], [6.754, 12.715, 23.942], [10.955, 11.676, 23.942], [9.155, 13.755, 23.942], [7.354, 15.834, 23.942], [11.556, 14.795, 23.942], [9.755, 16.874, 23.942]]}, "structure_relaxed_by_DFT": {"cell_angstrom": [[6.602, 0.0, 0.0], [0.0, 11.435, 0.0], [0.0, 0.0, 29.442]], "elements": ["V", "V", "V", "V", "V", "V", "Si", "Si", "V", "V", "V", "V", "V", "V", "Si", "Si", "V", "V", "V", "V", "V", "V", "Si", "Si", "V", "V", "V", "V", "V", "V", "Si", "Si", "V", "V", "V", "V", "V", "V", "Si", "Si", "V", "V", "V", "V", "V", "V", "Si", "Si", "V", "V", "V", "V", "V", "V", "Si", "Si", "V", "V", "V", "V", "V", "V", "Si", "Si", "Mo", "Mo", "Mo", "Mo", "Mo", "Mo", "Mo", "Mo", "Mo", "Mo", "Mo", "Mo", "Mo", "Mo", "Mo", "Mo", "Mo", "Mo", "Mo", "Mo", "Mo", "Mo", "Mo", "Mo", "Mo", "Mo", "Mo", "Mo", "Mo", "Mo", "Mo", "Mo", "Mo", "Mo", "Mo", "Mo", "Mo", "Mo", "Mo", "Mo", "Mo", "Mo", "Mo", "Mo"], "positions_angstrom": [[3.798, 8.244, 15.259], [0.628, 2.059, 15.25], [1.797, 10.151, 15.319], [5.081, 3.725, 15.249], [4.248, 11.131, 15.194], [0.977, 4.759, 15.306], [-0.068, 11.38, 14.399], [3.335, 5.635, 14.89], [5.704, 9.068, 14.255], [2.543, 3.197, 14.166], [1.548, 7.596, 14.558], [4.928, 1.934, 13.933], [5.827, 6.166, 14.399], [2.513, 0.524, 13.921], [3.27, 9.578, 13.291], [0.045, 3.768, 13.276], [0.788, 9.924, 12.672], [4.131, 4.303, 12.759], [4.91, 0.018, 12.583], [1.686, 5.75, 12.861], [4.127, 7.118, 12.854], [0.867, 1.413, 12.612], [-0.001, 7.571, 12.178], [3.294, 1.954, 11.97], [2.446, 10.971, 11.346], [5.768, 5.27, 11.412], [4.985, 9.488, 11.391], [1.678, 3.846, 11.381], [2.464, 8.057, 11.413], [5.772, 2.36, 11.34], [0.002, -0.017, 10.656], [3.302, 5.724, 10.726], [0.825, 6.194, 10.025], [4.126, 0.476, 10.025], [4.952, 7.624, 10.025], [1.65, 1.906, 10.025], [0.825, 9.053, 10.025], [4.126, 3.335, 10.025], [3.301, 9.53, 9.377], [6.602, 3.812, 9.377], [2.454, 7.191, 8.697], [5.755, 1.474, 8.697], [1.7, 11.433, 8.696], [5.001, 5.715, 8.696], [5.75, 9.965, 8.696], [2.449, 4.247, 8.696], [0.0, 7.624, 8.047], [3.301, 1.906, 8.047], [4.208, 8.101, 7.311], [0.906, 2.384, 7.311], [1.611, 9.459, 7.311], [4.912, 3.741, 7.311], [4.085, 11.029, 7.31], [0.783, 5.311, 7.31], [6.602, 0.0, 6.842], [3.301, 5.718, 6.842], [5.887, 9.152, 6.089], [2.586, 3.434, 6.089], [1.68, 7.479, 6.089], [4.981, 1.762, 6.089], [5.636, 6.241, 6.088], [2.335, 0.524, 6.088], [3.3, 9.529, 5.5], [6.601, 3.812, 5.5], [5.902, 8.036, 17.068], [8.269, 8.976, 17.312], [6.469, 11.195, 17.093], [10.678, 10.017, 17.285], [8.868, 12.18, 17.133], [7.026, 14.423, 17.384], [11.248, 13.278, 17.06], [9.465, 15.313, 17.087], [7.659, 17.508, 17.274], [11.872, 16.47, 17.249], [10.095, 6.949, 17.266], [5.566, 6.508, 19.463], [7.96, 7.538, 19.475], [6.183, 9.618, 19.45], [10.386, 8.569, 19.455], [8.555, 10.677, 19.435], [6.739, 12.719, 19.446], [10.963, 11.696, 19.421], [9.161, 13.759, 19.432], [7.356, 15.86, 19.488], [11.521, 14.818, 19.45], [9.752, 16.887, 19.459], [5.856, 8.053, 21.685], [8.256, 9.092, 21.685], [6.456, 11.171, 21.685], [10.657, 10.132, 21.685], [8.857, 12.211, 21.685], [7.056, 14.29, 21.685], [11.257, 13.25, 21.685], [9.457, 15.33, 21.685], [7.656, 17.409, 21.685], [11.858, 16.369, 21.685], [10.057, 7.013, 21.685], [5.556, 6.493, 23.908], [7.956, 7.533, 23.908], [6.156, 9.612, 23.908], [10.357, 8.572, 23.908], [8.556, 10.652, 23.908], [6.756, 12.731, 23.908], [10.957, 11.691, 23.908], [9.157, 13.77, 23.908], [7.356, 15.849, 23.908], [11.558, 14.81, 23.908], [9.757, 16.889, 23.908]]}, "run_times": ["search of a film's placings with PET-MAD (108 atoms): 99 s on 16 vCPUs (AMD EPYC).", "r²SCAN+rVV10 relaxation of a slab, 5 runs (44 to 108 atoms): 35 to 281 s each on 16 vCPUs (AMD EPYC, Intel Xeon)."]}